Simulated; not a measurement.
{"formula": "ZrOsGe", "space_group": "P-62m", "property": "electron–phonon coupling and superconductivity", "method": {"name": "An attempt at harmonic phonons and their coupling to the electrons by linear response in PBEsol, with spin–orbit coupling", "program": "dft", "known_error": "In our tests on 11 heavy superconductors it gave 0.4 to 3.4 times the measured transition temperatures, and typically 0.8 times."}, "notes": ["The second relaxation has no spin–orbit coupling.", "It's in PBEsol since we don't run r²SCAN's linear response with spin–orbit coupling.", "The remaining notes are on the crystal's structure and ground state.", "A real form can lie above another if it is made at high pressure or temperature. DFT can also misrank two forms, as r²SCAN puts rutile above anatase, and hcp Co above bcc."], "values": {"electron_phonon_coupling_lambda": null, "superconducting_temperature_K": null}, "structure": {"cell": {"a": 6.729, "c": 3.814}, "sites": [["Zr", "3f", 0.4162, 0, 0], ["Os", "3g", 0.7553, 0, 0.5], ["Ge", "1a", 0, 0, 0], ["Ge", "2d", "1/3", "2/3", 0.5]], "relaxed_in": "r²SCAN", "starting_structure": "a calculated one from the Materials Project"}, "ground_state": {"method": "r²SCAN", "program": "dft", "energy_above_hull_meV_per_atom": 21, "magnetic_order": "none"}, "notes_on_the_results": {"notes": ["No value is given. In PBEsol it has an imaginary harmonic phonon, of 6.2i meV at q = (0.5, 0, 0.33) in the reciprocal axes of the cell that is given. The crystal may distort, or be held by its atoms' own motion, or the functional may be wrong. In that phonon, Ge has 42% of the atoms' mean square displacement, Os 38% and Zr 20%. That displacement is 60% in the plane of a and b and 40% along c. Of the mean square motion between Ge and its nearest neighbours (Os and Zr), 2% is along the bonds and the rest across them. For the linear response, the crystal was first relaxed again in PBEsol, where its volume is 1.7% smaller.", "The remaining notes are on the crystal's structure and ground state.", "The crystal lies 21 meV per atom above another structure of this formula, one built by analogy with a form of ZrRuGe, in space group Ima2."]}, "run_times": {"this_property": ["PBEsol single point, 2 runs (9 atoms): 6 s (96 k-points) and 22 s (832 k-points) on 4 vCPUs (Intel Xeon).", "PBEsol relaxation (9 atoms, 360 k-points, 6 steps): 28 s on 4 vCPUs (Intel Xeon).", "PBEsol+SOC DFPT electron–phonon coupling with its ground state, Boltzmann resistivity and Eliashberg equations, stopped early after an imaginary phonon (9 atoms, 324 k-points, 12-point q-mesh): 15 min on 60 vCPUs (Intel Xeon).", "Together these used 15 vCPU-hours."]}}